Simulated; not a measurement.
{"formula": "Ti4NiSi", "space_group": "P4/mcc", "property": "magnetic ground state among collinear orders", "method": {"name": "r²SCAN", "program": "dft", "known_error": "On metals with no moment on V to Ni or in an f shell in our tests, it told rightly whether a magnet has a net moment or is an antiferromagnet in 4 of 7, gave moments to 7 of 18 that have no magnetic order, and made weak magnets' moments several times too large. Its competing phases and elements may have used any of our builds. Put on one zero, their energies agreed within 0.13 meV per atom in nine of ten, but about one magnetic run in fifty ended in another state."}, "notes": ["The moments are spins alone, and a site's is that within a sphere whose radius is about 0.4 of its atom's shortest bond."], "caution": "Some of these results are doubtful; see the notes after them.", "values": {"magnetic_order": "antiferromagnetic", "kind_of_order_is_decided_in_this_method": true, "net_moment_μB_per_formula_unit": 0.0, "site_moments_μB": {"Ti": [0.46, -0.46]}, "list_of_orders": [{"order": "the ground state's order (spins opposed in none of the Ti–Ti pairs at 2.71 Å and all at 3.09 Å)", "energy_meV_per_magnetic_atom": -6.3}, {"order": "spins opposed in all of the Ti–Ti pairs at 2.71 Å and none at 3.09 Å (0.2 μB on Ti)", "energy_meV_per_magnetic_atom": -1.4}, {"order": "parallel spins (0.1 μB on Ti)", "energy_meV_per_magnetic_atom": 0}]}, "structure": {"cell": {"a": 6.095, "c": 4.926}, "sites": [["Ti", "8m", 0.155, 0.3379, 0], ["Ni", "2a", 0, 0, 0.25], ["Si", "2c", 0.5, 0.5, 0.25]], "relaxed_in": "r²SCAN", "starting_structure": "a calculated one from the Alexandria database"}, "ground_state": {"method": "r²SCAN", "program": "dft", "energy_above_hull_meV_per_atom": 32}, "notes_on_the_results": {"notes": ["By their coarse meshes of k-points, the list's energies can be several meV off.", "Spins are parallel out to 2.92 Å, and opposed in all of the Ti–Ti pairs at 3.10 Å and in all at 3.16 Å. DFT often gives a metal weak moments that the real one lacks, so this one's may not be real.", "This is the lowest state found from eight collinear starts. The list's distances and energies, per Ti, are from rougher runs with fewer k-points, on the structure relaxed from parallel spins. With the two compared states relaxed and with the full k-points, this state lies 9.1 meV per Ti below parallel spins."]}}